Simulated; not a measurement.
{"formula": "Fe3Al", "space_group": "Pm-3m", "property": "plasma frequency and Fermi velocity", "method": {"name": "r²SCAN", "program": "The DFT code and BoltzTraP2 26.3.1", "known_error": "In our tests on 28 metals, its plasma frequencies missed the measured ones by 13% in the median and were mostly too high, most of all in the magnets Fe and FeSn, at 1.7 and 2.6 times the measured."}, "notes": ["BoltzTraP2 interpolated the bands from 168 irreducible k-points. The sums over the Fermi surface are at 300 K, without spin–orbit coupling. The plasma frequency is Drude's, unscreened. All electrons are taken to have one mean free path λ, which isn't calculated. Correlations that make electrons heavier are left out.", "These are the figures of the magnetic order that is given, and can change much with that order.", "The remaining notes are on the crystal's structure and ground state.", "r²SCAN puts the magnetic metals Cr, Fe and Co too low in energy beside many of their compounds, so one that has been made can seem unstable, most of all where that element is among its competing phases.", "r²SCAN can give a metal moments that are too large, or that the real one lacks, and can choose the wrong order."], "caution": "The crystal's structure or ground state is in some doubt; see the notes after the results.", "values": {"plasma_frequency_eV": 3.86, "rms_fermi_velocity_1e5_m_per_s": 4.24, "resistivity_times_mean_free_path_1e-16_ohm_m2": 15.8, "spin_polarisation_of_current_percent": 28}, "structure": {"cell": {"a": 3.643}, "sites": [["Fe", "3c", 0, 0.5, 0.5], ["Al", "1a", 0, 0, 0]], "relaxed_in": "r²SCAN", "starting_structure": "a calculated one from the Open Quantum Materials Database"}, "ground_state": {"method": "r²SCAN", "program": "dft", "energy_above_hull_meV_per_atom": 12, "magnetic_order": "ferromagnetic"}, "notes_on_the_results": {"notes": ["The mean plasma frequency is 3.10 eV for the majority spin and 2.31 eV for the minority spin, which add in squares. In these sums the two spins have 0.10 and 0.28 states per eV and atom, with root-mean-square velocities of 6.59 and 2.96 × 10⁵ m/s. With one relaxation time, the current's spin polarisation is 28%, in favour of the majority spin.", "The remaining notes are on the crystal's structure and ground state.", "The crystal lies 12 meV per atom above another structure of this formula, one from our own calculations in space group R-3m."]}, "run_times": {"this_property": ["r²SCAN single point with band energies, 3 runs (4 atoms, 4,394 k-points, spin-polarised): from 14 s (bands at 70 k-points) to 16 s (bands at 320 k-points) on 4 vCPUs (AMD EPYC), summing to 45 s.", "BoltzTraP2, band interpolation and Boltzmann transport, 2 runs (4 atoms, 7 bands): 18 s (168 irreducible k-points) and 20 s (70 irreducible k-points) on 4 vCPUs (AMD EPYC).", "Together these used 5.5 vCPU-minutes."]}}